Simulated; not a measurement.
{"material": "amorphous Sb₂₉Ge₈Se₅₃Te₁₀", "nominal_atomic_percent": {"Ge": 8.0, "Sb": 29.0, "Se": 53.0, "Te": 10.0}, "how_its_cells_were_made": "A learned potential (a NEP) cooled 6 melts of about 100 atoms (starting temperature 1200 K) at 0.7 K/ps, under 0.3 GPa, and another, PET-MAD, annealed them. VASP, in r²SCAN+rVV10 without spin, then relaxed each glass's atoms and volume at 0 K. The melts were cooled under a load, which was chosen to bring six trial glasses near their measured densities. So fast a quench leaves more disorder than a real glass has, and the composition may really crystallise or unmix.", "cell": "Number 2 of 6. One cell's values scatter about the glass's.", "atoms_in_the_cell": {"Ge": 8, "Sb": 30, "Se": 54, "Te": 10}, "structure": {"method": "A learned potential's quench, last relaxed in r²SCAN+rVV10 by our DFT code.", "cubic_cell_side_angstrom": 14.692, "positions_angstrom": {"Ge": [[1.91, 3.0, 1.46], [0.22, 0.13, 3.33], [8.78, 3.08, 1.92], [14.31, 7.92, 11.37], [0.33, 12.5, 0.35], [9.92, 10.45, 2.93], [3.08, 1.88, 9.83], [5.57, 11.04, 13.02]], "Sb": [[3.97, 3.16, 13.25], [9.02, 2.82, 8.15], [1.09, 13.39, 11.47], [9.85, 14.27, 2.21], [11.66, 3.15, 5.18], [10.63, 6.58, 13.31], [4.59, 4.32, 7.04], [7.29, 7.36, 12.9], [7.74, 6.38, 9.22], [10.8, 9.01, 9.88], [11.0, 6.44, 2.43], [2.03, 6.51, 14.64], [3.45, 8.19, 6.12], [5.09, 10.75, 9.17], [11.3, 12.37, 7.8], [13.6, 6.69, 5.2], [5.97, 9.74, 2.93], [0.25, 0.92, 6.83], [13.02, 4.32, 8.99], [6.65, 5.96, 3.42], [5.92, 0.08, 7.48], [12.49, 9.82, 0.5], [7.48, 14.01, 12.63], [2.13, 6.09, 9.52], [10.17, 1.99, 13.01], [3.57, 12.39, 5.46], [12.92, 13.8, 12.03], [6.51, 2.19, 10.49], [7.7, 12.51, 4.95], [14.58, 10.5, 8.82]], "Se": [[13.68, 13.04, 8.7], [9.52, 14.33, 4.79], [4.6, 7.55, 2.76], [0.36, 10.15, 0.11], [10.33, 11.56, 10.08], [3.88, 1.86, 0.88], [3.61, 12.7, 8.08], [9.54, 8.9, 12.54], [7.52, 11.55, 11.8], [8.78, 8.55, 8.3], [0.62, 4.13, 10.3], [11.22, 7.6, 4.71], [9.3, 8.47, 1.76], [12.82, 13.22, 14.57], [13.57, 10.17, 11.31], [4.37, 5.65, 13.99], [5.4, 12.68, 0.1], [5.32, 10.37, 5.52], [2.41, 4.6, 3.25], [7.71, 12.82, 7.53], [3.03, 1.71, 7.51], [14.62, 1.69, 1.58], [3.27, 8.97, 8.62], [9.15, 4.01, 4.03], [14.07, 3.46, 6.68], [14.51, 7.49, 9.02], [3.77, 11.03, 11.43], [6.6, 2.85, 13.0], [1.03, 1.25, 10.87], [7.68, 0.98, 1.74], [8.4, 0.33, 10.45], [1.82, 7.62, 12.24], [8.59, 12.02, 1.69], [1.9, 0.86, 4.81], [0.92, 4.18, 14.31], [12.23, 10.95, 2.84], [12.01, 1.92, 9.63], [7.22, 2.25, 6.35], [5.69, 9.03, 14.24], [4.65, 0.39, 10.86], [1.99, 13.65, 13.89], [9.89, 14.12, 13.61], [4.11, 4.04, 10.19], [12.89, 6.15, 12.05], [1.25, 9.59, 5.75], [9.37, 5.25, 11.57], [13.22, 7.39, 1.23], [0.75, 12.6, 2.69], [13.19, 4.72, 3.53], [5.97, 7.6, 10.71], [2.26, 5.65, 6.84], [10.94, 1.17, 7.49], [5.23, 14.38, 5.0], [9.3, 10.38, 5.21]], "Te": [[3.99, 11.46, 1.84], [12.32, 9.74, 7.27], [12.97, 1.96, 12.49], [12.89, 14.63, 4.88], [0.35, 8.44, 3.56], [7.18, 4.82, 0.88], [6.22, 6.72, 6.78], [11.11, 2.94, 0.8], [10.33, 5.04, 6.99], [4.72, 3.81, 4.05]]}}, "density": {"method": "The volume that VASP's r²SCAN+rVV10 gave after the learned potential's quench.", "known_error": "It was about 4% under the measured density in 32 chalcogenide glasses and films.", "g_per_cm3": 5.12}, "thermal_conductivity": {"method": "Calculated by the harmonic theory of Allen and Feldman, in r²SCAN+rVV10 without spin, by our plane-wave PAW DFT code. That relaxed the cell's atoms again at its volume, to 0.003 eV/Å, and found its force constants by perturbation theory, at 300 eV and Γ. They were interpolated to 4×4×4 wavevectors, with the long-ranged forces of the Born charges. A mode's diffusivity sums its couplings to the others by the heat flux, and we gave that sum's delta function a Gaussian's standard deviation of 0.33 meV, which is four spacings of the lower half of the modes. The modes have Bose–Einstein statistics, and the structure is frozen at every temperature. Anharmonicity, the long free paths of sound waves, any electrons' heat and a film's interfaces are left out.", "known_error": "It usually reads low, and it failed its check on changes. For about 35 chalcogenide glasses and films at room temperature, it gave a median of about 0.75 of the measured value, and 0.6 to 1.15 for eight in ten. Most bulk selenides read about 0.7, as did Ge₂Sb₂Te₅, the best-measured film, while one laboratory's films and two Te-rich glasses mostly read high. It followed the changes among bulk Ge–Ga–Se glasses, but among like tellurides it did worse than assuming none. Other temperatures are unchecked, and many such glasses soften or crystallise below 600 K.", "at_300_k_w_per_m_k": 0.164, "along_x_y_and_z_at_300_k_w_per_m_k": [0.165, 0.158, 0.168], "by_temperature_w_per_m_k": {"100 K": 0.149, "150 K": 0.158, "200 K": 0.161, "250 K": 0.163, "300 K": 0.164, "400 K": 0.165, "500 K": 0.165, "600 K": 0.165}}, "dielectric_response": {"method": "Perturbation theory in r²SCAN+rVV10 by our DFT code, on one shifted k-point, with the ions' part from the harmonic modes at Γ. One soft mode can dominate that part in a cell.", "known_error": "These weren't checked against measurements, and defect levels in a quenched cell's gap can inflate them. In 99 chalcogenide cells the electronic constant was a median 6% above that of a method in VASP, and the static one 9%. In this cell, the program warned that the k-points may be too few for this response.", "electronic_dielectric_constant": 10.5, "static_dielectric_constant": 25.0, "mean_born_charges_e": {"Ge": 2.72, "Sb": 3.1, "Se": -1.92, "Te": -1.1}}, "run_times": ["r²SCAN+rVV10 relaxation, perturbation theory with a field and Allen–Feldman sums in our DFT code (102 atoms): 3,327 s on 16 vCPUs (AMD EPYC)."]}